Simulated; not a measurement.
{"formula": "SrTeO4", "space_group": "Pbcn", "property": "point defect", "of": {"defect": "interstitial Sr"}, "method": {"name": "HSE06 supercell at one k-point, with the atoms held where r²SCAN left them after a search in PBEsol, and corrected for its size", "program": "VASP 6.6.1, with our DFT code for the band gap and the permittivities, and pydefect 0.10.1 for the correction", "known_error": "This sort of defect wasn't checked systematically, but donors' levels deeper than 0.1 eV were 0.3 eV from measured ones on average, and anion vacancies' 0.5 eV."}, "notes": ["Charges from +2 to 0 were calculated, in a supercell of 96 atoms whose images lie 11.2 Å apart. There, at one mean-value k-point, away from Γ, VASP relaxed seven defect structures with PBEsol, and then, with r²SCAN, the best at each charge that the defect held. A relaxation stops, often at its first step in the second functional, once it is predicted to gain under 4 meV more in the first or 8 meV in the second, and that gain is counted. One that runs out of steps may have up to 50 meV left. The size correction (after Kumagai and Oba) uses a static permittivity of 7.2 to 12.7 by axis.", "VASP then ran HSE06 on three of the defect's structures and on the perfect cell, with the atoms held. Those are the states that were stable in r²SCAN or might become so, and the hybrid hasn't tested any other charge. The valence-band top is the perfect cell's highest level, moved by r²SCAN's step from its k-point to the true top, and the gap of 4.3 eV is HSE06's by our DFT code. These values leave out spin–orbit coupling, which hardly changes the ground state's gap.", "Only its likeliest places were calculated, so a lower one may have been missed. Only the nearest neighbours are listed, so longer bonds may be left out.", "The remaining notes are on the crystal's structure and ground state.", "The gap in r²SCAN is typically 20 to 30% too narrow, by our tests."], "caution": "Some of these results are doubtful; see the notes after them.", "values": {"host_band_gap_eV": 4.32, "stable_charges": [2, 0], "further_charges_may_be_stable": true, "transition_levels": [{"charges": "+2/0", "above_valence_band_eV": 3.18, "below_conduction_band_eV": 1.14}]}, "structure": {"cell": {"a": 5.6, "b": 13.15, "c": 5.03}, "sites": [["Sr", "4c", 0, 0.1664, 0.25], ["Te", "4c", 0, 0.4302, 0.25], ["O", "8d", 0.1874, 0.4577, 0.5724], ["O", "8d", 0.2143, 0.3333, 0.1314]], "relaxed_in": "r²SCAN", "starting_structure": "a measured one from the Crystallography Open Database"}, "ground_state": {"method": "r²SCAN", "program": "our DFT code", "energy_above_hull_meV_per_atom": 0, "magnetic_order": "none"}, "notes_on_the_results": {"notes": ["As the Fermi level rises through the gap, the defect's charge goes from +2 to 0. (+2/0) lies 3.18 eV above the valence-band top and 1.14 eV below the conduction-band bottom. It takes more than one electron at once (negative U), and there the charge +1 lies 0.20 eV higher. No negative state was found to be stable in the gap.", "Counting from the valence-band top, the study from r²SCAN's energies, in the same gap, has (+2/0) at 3.19 eV.", "At a charge of +2, it has 6 O at 2.32 to 2.70 Å. At a charge of 0, it has 6 O at 2.36 to 2.51 Å.", "No run was made at a negative charge, since the search stops where PBEsol shows no level of the defect's own for more electrons, so such a state isn't ruled out.", "HSE06 often makes so wide a gap too narrow, by a few tenths of an eV or, in the widest, by over 2 eV, so levels may lie further from one edge or both than is given, and one just inside the true gap may be missed."]}, "run_times": {"this_property": ["Our DFT code, r²SCAN single point (24 atoms, 24 k-points): 13 s on 4 vCPUs (Intel Xeon 6975P-C).", "Our DFT code, HSE06 single point with band energies (24 atoms, 18 k-points, bands at 1 k-point): 83 s on 16 vCPUs (AMD EPYC).", "Our DFT code, r²SCAN single point with band energies (24 atoms, 64 k-points, bands at 4 k-points): 21 s on 4 vCPUs (AMD EPYC).", "Our DFT code, r²SCAN DFPT Γ-point phonons, permittivity and Born charges with their ground state (24 atoms, 24 k-points, further k-points of its own for the field's response): 5.6 min on 4 vCPUs (Intel Xeon Platinum 8259CL).", "pydefect, finite-size charge corrections, 9 runs: 2 to 5 s each on 4 vCPUs (AMD EPYC), summing to 27 s.", "Its runs, timed or not, include those on the perfect crystal, and the semilocal search for the defect's structures."]}}